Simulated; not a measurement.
{"formula": "MgCuBi", "space_group": "P6_3mc", "property": "optical response and colour of a metal", "method": {"name": "r²SCAN", "program": "dft", "known_error": "In our tests on 21 metals, its reflectance near 633 nm missed the measured one by 4 percentage points in the median, but by 19 to 28 in copper, TiN and AuAl₂, and in an earlier test by 38 in VN."}, "notes": ["The spectrum is that of independent particles, without local fields or spin–orbit coupling. The free electrons' damping isn't calculated, but taken as 0.1 eV. The transitions between bands are smeared by 0.1 eV, and their lifetimes, which would smooth peaks and dips, are left out.", "A reflectance is a flat surface's at normal incidence, and the colour is that of its mirror reflection in daylight. They and ε are means over polarisations. The film is free-standing and has that mean ε, and the sunlight is AM1.5G. The sphere is far smaller than the wavelength, and a value for a range is a mean over photon energy.", "r²SCAN puts the filled d bands of Cu too high, so any transitions from them begin too low, in a true metal by some tenths of an eV.", "The lowest plasmon is taken as the first energy at which ε₁ rises through zero with an ε₂ under 2, or under 5 if that zero is sharp. The strongest peak of energy loss can lie far higher. Over 8 eV ε₁ often grazes zero, so the plasmon can be many eV wide, and another zero could have counted. Its energy hasn't been tested against measurement."], "caution": "The crystal's structure or ground state is in some doubt; see the notes after the results.", "values": {"unscreened_plasma_energy_of_free_electrons_eV": 2.98, "least_unscreened_plasma_energy_over_polarisations_eV": 2.9, "polarisation_of_plasmon_and_onset": "none, as they are those of the mean ε", "lowest_plasmon_eV": 13.55, "interband_onset_eV": null, "reflectance_percent": {"450 nm": 61, "550 nm": 63, "633 nm": 54, "650 nm": 54}, "permittivity_at_633_nm": {"ε1": 19, "ε2": 27}, "interband_ε2": {"0.5 eV": 2.4, "0.75 eV": 4.1, "1 eV": 9.7, "1.25 eV": 20, "1.5 eV": 22, "2 eV": 27, "3 eV": 18, "5 eV": 7.5}, "colour_CIELAB": {"L*": 83, "a*": -6, "b*": 0, "C*": 6}, "sunlight_absorbed_by_an_opaque_piece_percent": 46, "daylight_through_a_10_nm_film_percent": 10, "width_of_hyperbolic_range_eV": 0.0, "absorption_of_a_small_sphere_in_water_um2_per_um3": {"400 to 700 nm": 9.1, "700 to 1350 nm": 2.3}, "mean_interband_ε2_from_800_to_2500_nm": 12}, "structure": {"cell": {"a": 4.447, "c": 7.482}, "sites": [["Mg", "2a", 0, 0, 0], ["Cu", "2b", "1/3", "2/3", 0.1183], ["Bi", "2b", "1/3", "2/3", 0.7525]], "relaxed_in": "r²SCAN", "starting_structure": "a calculated one from the Open Quantum Materials Database"}, "ground_state": {"method": "r²SCAN", "program": "dft", "energy_above_hull_meV_per_atom": 108, "magnetic_order": "none"}, "notes_on_the_results": {"notes": ["The free electrons' plasma energy is 2.98 eV (2.9 across c and 3.1 along c). The mean ε₁ first rises through zero at 0.57 eV, but with an ε₂ of 6.0 that is too damped to count as a plasmon. The lowest zero that is sharp, or has little loss, is the plasmon at 13.55 eV.", "Up to 8 eV, the mean ε₂ of the transitions between bands has a local peak of 44 at 2.2 eV. It is already over 1 at 0.3 eV, the lowest energy that is looked at, so no onset is given. A clear window, in which it stays under 1 just above the plasmon, is looked for only where the plasmon lies under 5 eV.", "At 633 nm, depending on the polarisation, it reflects 52% across c and 58% along c, a contrast of 6 points.", "Between 0.5 and 5 eV, a small sphere of it in water absorbs with its most prominent peak at 0.56 eV, where its cross-section for each volume is 8.0 μm² per μm³ and ε is −2.9 + 6.5i for the polarisation that absorbs most. By 5 eV that cross-section has risen further, to 65. The sphere's plasmon needs ε₁ near −3.5 and a small ε₂.", "From 2.30 eV to 2.44 eV, ε₁ is negative for one polarisation and positive for another. But to count as hyperbolic it has to be larger in size than ε₂ in both, and no such range is 0.05 eV wide. Within that stretch it comes nearest at 2.37 eV, where ε is −6.4 + 37i across c and 6.1 + 37i along c.", "The remaining notes are on the crystal's structure and ground state.", "Another structure of this formula, one from the Materials Project in space group F-43m, lies 79 meV per atom below the crystal."]}, "run_times": {"this_property": ["r²SCAN single point with independent-particle optics (6 atoms, 600 k-points, 82 bands, k·p interpolation between the k-points): 54 s on 4 vCPUs (AMD EPYC)."]}}